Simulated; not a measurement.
{"formula": "TiSbS4", "space_group": "P2/m", "property": "orbital make-up of the electronic states", "method": {"name": "r²SCAN+rVV10, with Löwdin's projections of the states", "program": "our DFT code", "known_error": "In our tests on 61 crystals, our DFT code and VASP agreed within 0.05 eV on a centre and 1 point on a share nine times in ten, but another choice of orbitals often changes a share by 10 to 60% of itself, and typically moves a centre by 0.1 eV, or by 0.3 for an early metal's d and 0.7 for a metal's p."}, "notes": ["Our DFT code projects the states on free atoms' orbitals, made orthogonal by Löwdin's method, and our own script averages over energy, so counts and shares are approximate.", "A shell's centre is the mean energy of the middle 80% of its filled states, over all its element's atoms, and its marks are the means around their 10% and 90% points. Its count includes its share of the bonds, so a formally empty shell has one too.", "Energies are from the Fermi level, and states are counted down to −17 eV. A shell may have gaps between its marks, so its centre is a mean and needn't be a level. Weight in a distant band can pull a mark far out, and the centre too.", "Densities of states are of both spins, and are converged to about 5%, except beside narrow peaks and in dips. Those at the Fermi level are averaged over about 0.1 eV, so beside a steep edge they take in its tail.", "The rest of the states lies in shells that aren't named, such as most elements' outer s, or in no orbital, as between the atoms. Most metals' empty p shells aren't projected on, so their neighbours' counts and shares take in part of that weight.", "These states are calculated without spin–orbit coupling, which would split Sb 5p."], "values": {"filled_shells": {"Ti 3d": {"electrons_per_atom": 2.6, "centre_eV": -3.02, "lower_mark_eV": null, "upper_mark_eV": -0.7}, "Sb 5s": {"electrons_per_atom": 1.6, "centre_eV": -9.71, "lower_mark_eV": -14.9, "upper_mark_eV": -2.3}, "Sb 5p": {"electrons_per_atom": 2.4, "centre_eV": null, "lower_mark_eV": null, "upper_mark_eV": -3.2}, "S 3p": {"electrons_per_atom": 4.6, "centre_eV": -3.02, "lower_mark_eV": -5.6, "upper_mark_eV": -1.3}}, "states_at_the_fermi_level_per_eV_per_atom": 0.39, "mean_states_per_eV_per_atom_in_ranges_from_the_fermi_level": {"−1.5 to 0 eV": 0.36, "−0.3 to 0 eV": 0.26, "0 to 0.3 eV": 0.34, "0 to 1.5 eV": 0.45}, "shares_at_the_fermi_level_percent": {"Ti 3d": 40, "S 3p": 39, "Sb 5s": 16, "Sb 5p": 1, "the rest": 3}, "states_at_the_fermi_level_per_eV_per_atom_of_its_element": {"Ti 3d": 0.94, "Sb 5s": 0.38, "Sb 5p": 0.031, "S 3p": 0.23}}, "structure": {"cell": {"a": 6.297, "b": 3.556, "c": 5.819, "beta": 90.86}, "sites": [["Ti", "1a", 0, 0, 0], ["Sb", "1e", 0.5, 0.5, 0], ["S", "2m", 0.3152, 0, 0.2483], ["S", "2n", 0.1542, 0.5, 0.762]], "relaxed_in": "r²SCAN+rVV10", "starting_structure": "a calculated one from the Alexandria database"}, "ground_state": {"method": "r²SCAN+rVV10", "program": "our DFT code", "energy_above_hull_meV_per_atom": 54, "magnetic_order": "none"}, "notes_on_the_results": {"notes": ["Part of Sb 5p lies far down, among the s bands, which pull its lower mark down to −13.5 eV, and can pull its centre too, which comes out at −6.54 eV, so neither is given as a value.", "Part of Ti 3d lies far down, among the s bands, which pull its lower mark down to −8.1 eV, so that isn't given as a value.", "Within 1.5 eV of the Fermi level the density of states, per eV and atom and averaged over about 0.1 eV, is highest (0.88) at +1.10 eV. Within 1.5 eV of the Fermi level it is lowest (0.13) at −0.50 eV."]}, "run_times": {"this_property": ["Our DFT code, r²SCAN+rVV10 single point with density of states (6 atoms, 360 k-points, 2,178-point k-mesh for the density of states): 19 s on 16 vCPUs (AMD EPYC)."]}}